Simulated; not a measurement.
{"formula": "C7H5Cl2NO2", "space_group": "P2_12_12_1", "property": "band gap", "method": {"name": "HSE06, without phonons or spin–orbit coupling, but for the values that name the coupling", "program": "dft", "known_error": "In our tests on crystals of molecules or rare-gas atoms, HSE06's gap was 2 to 4.6 eV narrower than our G₀W₀'s and 3.8 narrower than one measured band gap, though 0.3 above one edge of absorption."}, "notes": ["HSE06's band edges were sought on its k-mesh, at points where the ground state's bands lie at or near their edges, and where its own levels pointed to a narrower gap. So a place that symmetry doesn't fix is usually taken from those bands, and is only rough.", "Coordinates of k are in the reciprocal axes of the conventional cell."], "structure": {"cell": {"a": 5.012, "b": 6.119, "c": 25.649}, "sites": [["C", "4a", -0.0109, 0.0547, 0.3743], ["C", "4a", 0.0386, 0.8953, 0.4113], ["C", "4a", 0.1176, 0.2589, 0.8578], ["C", "4a", 0.1396, 0.0545, 0.3289], ["C", "4a", 0.1633, 0.1006, 0.8201], ["C", "4a", 0.2159, 0.4235, 0.9465], ["C", "4a", 0.265, 0.2637, 0.9041], ["H", "4a", 0.0751, 0.3979, 0.0529], ["H", "4a", 0.1261, 0.0359, 0.043], ["H", "4a", 0.0498, 0.1009, 0.7842], ["H", "4a", 0.0332, 0.2318, 0.5107], ["H", "4a", 0.1647, 0.6757, 0.1191], ["O", "4a", 0.011, 0.9697, 0.537], ["O", "4a", 0.0841, 0.3874, 0.5148], ["N", "4a", 0.0633, 0.4896, 0.467], ["Cl", "4a", 0.0778, 0.2492, 0.2815], ["Cl", "4a", 0.1196, 0.9551, 0.6562]], "relaxed_in": "r²SCAN+rVV10", "starting_structure": "a measured one from the Crystallography Open Database"}, "values": {"band_gap_eV": 4.7, "gap_type": "indirect, but nearly direct", "valence_top_at": "zone-boundary point k = (0.5, 0, 0.5)", "conduction_bottom_at": "zone-boundary point k = (0, 0.5, 0)", "least_direct_gap_eV": 4.72, "least_direct_gap_at": "near k = (0.42, 0.33, 0)", "band_gap_with_spin_orbit_eV": 4.7}, "ground_state": {"method": "r²SCAN+rVV10", "program": "dft", "energy_above_hull_meV_per_atom": 348, "band_gap_eV": 3.87, "magnetic_order": "none"}, "notes_on_the_results": {"notes": ["Spin–orbit coupling doesn't change the gap in r²SCAN on this structure, and so is taken not to change HSE06's.", "The remaining notes are on the crystal's structure and ground state.", "Its volume ends 7% smaller than in the measured structure from which it began. The calculation leaves out thermal and zero-point expansion."]}, "run_times": {"this_property": ["HSE06 single point with band energies (68 atoms, 12 k-points, bands at 8 k-points): 2.2 min on 32 vCPUs (Intel Xeon).", "r²SCAN single point, 2 runs (68 atoms): 21 s (18 k-points) and 42 s (48 k-points) on 16 vCPUs (Intel Xeon).", "r²SCAN single point with band energies, 2 runs (68 atoms, 18 k-points): 58 s (bands at 30 k-points) and 60 s (bands at 42 k-points) on 16 vCPUs (Intel Xeon).", "r²SCAN+SOC single point with band energies (68 atoms, 18 k-points, with a search for the band edges over many further k-points): 6.3 min on 16 vCPUs (Intel Xeon).", "Together these used 3.7 vCPU-hours.", "Of these, the runs added for a study of the band edges with spin–orbit coupling (methods run: r²SCAN, r²SCAN+SOC) used 2.5 vCPU-hours.", "A calculation may also rest on runs that weren't added for it."]}}